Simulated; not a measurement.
{"formula": "Rb2IrBrCl5", "space_group": "I4mm", "property": "Mössbauer parameters", "of": {"nucleus": "193Ir"}, "method": {"name": "r²SCAN+rVV10", "program": "dft", "known_error": "These runs use the DFT code's usual PAW data, as the ground state did."}, "notes": ["The hyperfine field rests on the calculated magnetic order, leaves out its orbital and dipolar parts, which can be as large, and isn't given as a value. It has hardly been tested at this nucleus, and may be several times off.", "Spin–orbit coupling is left out, which can move the gradients at and beside Ir. In our tests it moved some heavy elements' by next to nothing, and Bi's in Bi₂Se₃ by over half.", "The gradients are those of the magnetic state, whose order, uneven filling of the orbitals or slight distortion can give a site a gradient or an asymmetry that the structure's symmetry forbids.", "The gradient at Ir depends on how its open d shell is filled, which spin–orbit coupling, left out here, can change. In our tests on four salts of Fe with nearly degenerate d orbitals, the splittings were mostly 1.6 to 3 times too large.", "The remaining notes are on the crystal's structure and ground state.", "Without a U, r²SCAN+rVV10 can turn an insulating oxide or halide with moments into a metal.", "The magnetic orders were compared without spin–orbit coupling, which is strong on Ir, and can change which is lowest.", "r²SCAN+rVV10 can give a metal moments that are too large, or that the real one lacks, and can choose the wrong order."], "caution": "The crystal's structure or ground state is in some doubt; see the notes after the results.", "structure": {"cell": {"a": 7.014, "c": 9.76}, "sites": [["Rb", "4b", 0, 0.5, 0], ["Ir", "2a", 0, 0, 0.2489], ["Br", "2a", 0, 0, -0.0028], ["Cl", "2a", 0, 0, 0.4884], ["Cl", "8c", 0.235, 0.235, 0.249]], "relaxed_in": "r²SCAN+rVV10", "starting_structure": "a calculated one from the Alexandria database"}, "values": {"sites": {"Ir": {"isomer_shift_mm_per_s": -1.13, "quadrupole_splitting_mm_per_s": 0.94, "Vzz_1e21_V_per_m2": 6.13, "asymmetry": 0, "Vzz_axis": "along c (along its bonds to Br and Cl)", "contact_hyperfine_field_T": null}}}, "ground_state": {"method": "r²SCAN+rVV10", "program": "dft", "energy_above_hull_meV_per_atom": 4, "magnetic_order": "ferromagnetic", "kind_of_order_is_decided_in_this_method": false}, "notes_on_the_results": {"notes": ["The parameters are for atoms at rest. Velocities are for the γ ray of 73 keV. The splitting has the sign of eQVzz, for the ground level's tabulated quadrupole moment Q of +751 mb (Stone, IAEA, INDC(NDS)-0833, 2021).", "At Ir the calculation gives a contact hyperfine field of −15.5 T, counted as positive along the crystal's net spin moment.", "By Löwdin's projections in the DFT code, Ir's d orbitals hold 7.45 electrons, and dxy + dx²−y² − (dxz + dyz)/2 − dz² is +0.02, with z along the axis of Vzz. These counts move charge from anions to cations, so they compare only between sites with like neighbours, and to about 0.03 electron. A positive imbalance makes Vzz more positive, but uneven p orbitals, which aren't counted, often outweigh it.", "The isomer shift is against Ir metal, from the density at the nucleus by a straight line that is fitted to the measured shifts of 7 sites. So few sites make the known error itself unsure, and five of them are complex ions, which we calculated in salts of our own choice.", "The remaining notes are on the crystal's structure and ground state.", "The magnetic order is undecided, since the lowest states are too close to rank with confidence.", "The Ir ions lie on a symmetry axis and, by a rough count from the net moment, may have their d level partly filled. Uniform strains that split it led to no clearly lower state, but no run started from a Jahn–Teller distortion that alternates from ion to ion. So r²SCAN+rVV10 could have missed a gap that needs such a distortion, or an order of the orbitals or charges.", "We don't give the band gap with spin–orbit coupling, which is in doubt."]}, "run_times": {"this_property": ["r²SCAN+rVV10 single point with electric field gradients (9 atoms, 12×12×12 k-mesh, spin-polarised): 2.5 min on 4 vCPUs (Intel Xeon).", "r²SCAN+rVV10 single point with electric field gradients on a coarser k-mesh as a check (9 atoms, 9×9×9 k-mesh, spin-polarised): 98 s on 4 vCPUs (Intel Xeon).", "r²SCAN+rVV10 single point (9 atoms, 8×8×8 k-mesh, spin-polarised): 44 s on 16 vCPUs (Intel Xeon).", "Together these used 28 vCPU-minutes."]}}